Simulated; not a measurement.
{"formula": "La2NiO4", "space_group": "Cmce", "property": "effective masses", "method": {"name": "r²SCAN+U without spin–orbit coupling or phonons, as the bare bands' conductivity masses, averaged over each edge's carriers at 300 K", "program": "The DFT code and BoltzTraP2 26.3.1", "known_error": "We have no test on magnets, whose masses depend strongly on the functional and the U."}, "notes": ["A carrier's mass is the harmonic mean over directions.", "The distance to the next band is the least at one k-point, among the states within 0.1 eV of the edge.", "The moments are held in their order, which a real crystal may have lost at 300 K. Another order, even of nearly the same energy, can halve or double a heavy mass.", "Values are capped at 50 mₑ. A heavier mass is only rough, and the interpolation's noise can make it far too light.", "These masses can depend strongly on the U, and with the same U two codes differed by a quarter in one of our tests. Real carriers in such a crystal may hop as small polarons, which are left out.", "Coordinates of k are in the reciprocal axes of the conventional cell.", "The remaining notes are on the crystal's structure and ground state.", "In our tests on oxides of divalent Mn or Ni, the gap in r²SCAN with a U was mostly too narrow, by up to 1.8 eV.", "r²SCAN+U can choose the wrong magnetic order, or give one to a crystal that really has none."], "structure": {"cell": {"a": 5.475, "b": 12.445, "c": 5.609}, "sites": [["La", "8f", 0, 0.1366, 0.4873], ["Ni", "4a", 0, 0, 0], ["O", "8e", 0.25, 0.4866, 0.25], ["O", "8f", 0, 0.1778, 0.0526]], "relaxed_in": "r²SCAN+U (U = 2.4 eV on Ni)", "starting_structure": "a measured one from the Crystallography Open Database"}, "values": {"electron_mass_mₑ": 0.96, "electron_masses_by_direction_mₑ": {"along c": 0.69, "along a": 0.87, "along b": 1.8}, "electron_density_of_states_mass_mₑ": 1.0, "effective_density_of_conduction_states_at_300_K_per_cm3": 2.7e+19, "conduction_bottom_at": "zone-boundary point k = (0, 1, 0)", "distance_to_the_next_conduction_band_of_its_spin_eV": 0.65, "hole_mass_mₑ": 1.1, "hole_masses_by_direction_mₑ": {"along a": 0.56, "along c": 0.97, "along b": "over 50"}, "hole_density_of_states_mass_mₑ": 2.3, "effective_density_of_valence_states_at_300_K_per_cm3": 8.5e+19, "valence_top_at": "zone-boundary point k = (0, 0, 0.5)", "distance_to_the_next_valence_band_of_its_spin_eV": 0.61}, "ground_state": {"method": "r²SCAN+U", "program": "dft", "energy_above_hull_meV_per_atom": 10, "magnetic_order": "antiferromagnetic"}, "notes_on_the_results": {"notes": ["Holes, whose edge lies at the zone-boundary point k = (0, 0, 0.5): 0.56 mₑ along a, 0.97 along c and 93 along b, with a harmonic mean of 1.07. Their density-of-states mass, with all bands and valleys, is 2.26 mₑ. At the edge's own wavevector, the next band of its spin lies 0.99 eV lower. Among the states within 0.1 eV of the edge, that vertical distance falls to about 0.61 eV."]}, "run_times": {"this_property": ["r²SCAN+U single point with band energies, 5 runs (14 atoms, 200 k-points, spin-polarised): from 37 s (bands at 320 k-points) to 74 s (bands at 257 k-points) on 16 vCPUs, summing to 4.5 min.", "BoltzTraP2, band interpolation and Boltzmann transport (14 atoms, 4 bands, 594 irreducible k-points): 5 s on 4 vCPUs (AMD EPYC).", "Together these used 72 vCPU-minutes."]}}